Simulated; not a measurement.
{"formula": "MgZnO2", "space_group": "I-42d", "property": "Seebeck coefficient against doping and temperature", "of": {"carriers": "holes"}, "method": {"name": "Boltzmann equation at a constant relaxation time, on HSE06's bands with spin–orbit coupling, as our own script fitted them to its levels and r²SCAN's", "program": "The DFT code and BoltzTraP2 26.3.1", "known_error": "In our only tests with gaps over 1 eV in r²SCAN, on three oxides and TiCoSb, whose gaps reach 2.2 eV, it fell short of all 14 measured coefficients, typically by a third."}, "notes": ["BoltzTraP2 interpolated the bands from 137 k-points that symmetry leaves distinct, and misses further points near the edges by about 1 meV.", "Each mass is that of one parabolic band with as many holes and the same conductivity or Seebeck coefficient.", "The values without an axis are for grains of all orientations side by side.", "While one sign of carrier conducts, the coefficient depends on how the relaxation time changes with energy, and not on its length. The second set of values has scattering in proportion to the density of states, which in doped crystals missed measurements by more, nearly always falling short, and sometimes had the wrong sign.", "Doping only moves the Fermi level in the static crystal's bands, which is crude at 10²¹ per cm³. Phonon drag and polarons are left out, and whether the crystal can be so doped or so heated isn't calculated.", "The remaining notes are on the crystal's structure and ground state.", "The gap in r²SCAN is typically 20 to 30% too narrow, by our tests."], "caution": "Some of these results are doubtful; see the notes after them.", "values": {"net_doping_per_cm3": [1e+18, 1e+19, 1e+20, 1e+21], "seebeck_coefficient_microvolt_per_K": {"300 K": [716, 518, 327, 160], "600 K": [825, 627, 429, 238], "900 K": [873, 674, 476, 281]}, "seebeck_coefficient_with_scattering_by_density_of_states_microvolt_per_K": {"300 K": [590, 394, 212, 96], "600 K": [736, 538, 343, 169], "900 K": [806, 608, 411, 222]}, "seebeck_coefficient_by_axis_microvolt_per_K": {"a": {"300 K": [723, 525, 331, 159], "600 K": [822, 624, 426, 234], "900 K": [867, 668, 470, 274]}, "c": {"300 K": [705, 508, 319, 162], "600 K": [830, 632, 435, 246], "900 K": [883, 684, 486, 291]}}, "conductivity_over_relaxation_time_1e18_per_ohm_m_s": {"300 K": [0.011, 0.11, 1.1, 10], "600 K": [0.0099, 0.099, 0.99, 9.7], "900 K": [0.0088, 0.088, 0.88, 8.6]}, "conductivity_over_relaxation_time_by_axis_1e18_per_ohm_m_s": {"a": {"300 K": [0.01, 0.1, 1.0, 10], "600 K": [0.0094, 0.094, 0.94, 9.2], "900 K": [0.0082, 0.082, 0.82, 8.0]}, "c": {"300 K": [0.012, 0.12, 1.2, 11], "600 K": [0.011, 0.11, 1.1, 11], "900 K": [0.01, 0.1, 1.0, 10]}}, "fermi_level_below_the_valence_band_top_eV": {"300 K": [-0.13, -0.07, -0.01, 0.07], "600 K": [-0.35, -0.23, -0.11, 0.02], "900 K": [-0.58, -0.41, -0.23, -0.04]}, "conductivity_mass_in_electron_masses": {"300 K": [2.6, 2.6, 2.6, 2.7], "600 K": [2.8, 2.8, 2.8, 2.9], "900 K": [3.2, 3.2, 3.2, 3.3]}, "seebeck_mass_in_electron_masses": {"300 K": [5.6, 5.6, 5.9, 6.7], "600 K": [6.5, 6.5, 6.5, 6.7], "900 K": [6.3, 6.3, 6.3, 6.3]}, "highest_power_factor_over_relaxation_time_1e10_W_per_m_K2_s": {"300 K": 27, "600 K": 55, "900 K": 68}, "doping_at_that_power_factor_per_cm3": {"300 K": 1e+21, "600 K": 1e+21, "900 K": 1e+21}, "seebeck_coefficient_at_that_power_factor_microvolt_per_K": {"300 K": 160, "600 K": 238, "900 K": 281}, "gap_of_these_bands_eV": 3.75}, "structure": {"cell": {"a": 4.541, "c": 9.161}, "sites": [["Mg", "4a", 0, 0, 0], ["Zn", "4b", 0, 0, 0.5], ["O", "8d", 0.2472, 0.25, 0.125]], "relaxed_in": "r²SCAN", "starting_structure": "a calculated one from the Alexandria database"}, "ground_state": {"method": "r²SCAN", "program": "dft", "energy_above_hull_meV_per_atom": 69, "magnetic_order": "none"}, "notes_on_the_results": {"notes": ["The bands are r²SCAN's, corrected by a fit to HSE06's own levels at 48 k-points. Near the edges the fit misses a point that is left out of it by about 2 meV, on average.", "The bands have a gap of 3.75 eV, against a gap of 2.57 eV in r²SCAN with spin–orbit coupling.", "Within 0.3 eV of their top, the valence bands have maxima at Γ (one valley) and at Γ (one valley, shared by 2 bands, 0.05 eV lower).", "The highest power factor is sought among the dopings of 10¹⁷ to 10²¹ per cm³ that give the coefficient the carriers' own sign, and leave the Fermi level within 0.5 eV of the gap. At 300, 600 and 900 K it is still rising at one of those limits.", "The remaining notes are on the crystal's structure and ground state.", "Another structure of this formula, one from the Materials Project in space group R-3m, lies 19 meV per atom below the crystal."]}, "run_times": {"this_property": ["r²SCAN+SOC single point with band energies, 2 runs (8 atoms, 5×5×5 k-mesh): 9 s (bands at 48 k-points) and 12 s (bands at 88 k-points) on 16 vCPUs (AMD EPYC).", "r²SCAN+SOC single point with band energies, 3 runs (8 atoms, 5×5×5 k-mesh): from 12 s to 16 s (both of those: bands at 12 k-points) on 4 vCPUs, summing to 43 s.", "Gaussian-process model of a hybrid's correction to the bands, 3 runs: 1 to 2 s each on 4 vCPUs (Intel Xeon), summing to 5 s.", "HSE06+SOC single point with band energies, 2 runs (8 atoms, 75 k-points, light settings): 58 s (bands at 20 k-points) and 71 s (bands at 16 k-points) on 16 vCPUs (AMD EPYC).", "BoltzTraP2, band interpolation and Boltzmann transport (8 atoms, 14 bands, 137 irreducible k-points): 10 s on 4 vCPUs (Intel Xeon).", "BoltzTraP2, band interpolation and search for valleys (8 atoms, 14 bands, 137 irreducible k-points): 4 s on 4 vCPUs (Intel Xeon).", "Together these used 44 vCPU-minutes."]}}